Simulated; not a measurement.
{"formula": "Ag5MnTe6", "space_group": "C2/m", "property": "Bader charges", "method": {"name": "r²SCAN+rVV10, with Bader's analysis of the density", "program": "our DFT code", "known_error": "In our tests on over 100 crystals, our DFT code's and VASP's mean charges of an element differed by 0.01 e in the median, and by about 0.3 e at most, in perchlorates, where our DFT code's match a calculation with all the electrons."}, "notes": ["A Bader charge is not an oxidation state: in a salt it's usually smaller, and in an alloy it also counts how the atoms share the space.", "Our own script averages the atoms' charges, and gives any maximum of the density on a bond between two like atoms of a non-metal or metalloid to those atoms.", "Electrons between the atoms, as in an electride, count as an atom's unless the density has a maximum there.", "The values leave out spin–orbit coupling.", "The remaining notes are on the crystal's structure and ground state.", "r²SCAN+rVV10 can give a metal moments that are too large, or that the real one lacks, and can choose the wrong order."], "values": {"mean_charges_e": {"Ag": 0.2, "Mn": 0.92, "Te": -0.32}, "mean_basin_volumes_Å3": {"Ag": 19.5, "Mn": 13.0, "Te": 30.1}}, "structure": {"cell": {"a": 7.077, "b": 12.287, "c": 7.13, "beta": 110.04}, "sites": [["Ag", "2a", 0, 0, 0], ["Ag", "4g", 0, 0.3366, 0], ["Ag", "4h", 0, 0.1694, 0.5], ["Mn", "2d", 0, 0.5, 0.5], ["Te", "4i", 0.2539, 0, 0.7285], ["Te", "8j", 0.2384, 0.3395, 0.7507]], "relaxed_in": "r²SCAN+rVV10", "starting_structure": "a calculated one from the Alexandria database"}, "ground_state": {"method": "r²SCAN+rVV10", "program": "our DFT code", "energy_above_hull_meV_per_atom": 42, "magnetic_order": "ferromagnetic"}, "run_times": {"this_property": ["Our DFT code, r²SCAN+rVV10 single point with Bader charges (12 atoms, 320 k-points, spin-polarised): 3.5 min on 16 vCPUs (Intel Xeon)."]}}